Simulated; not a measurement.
{"formula": "Ti2As", "space_group": "Pnma", "property": "relaxed structure and formation energy", "method": {"name": "r²SCAN", "program": "dft", "known_error": "On compounds other than oxides and halides in our tests, it missed measured formation enthalpies by 0.06 eV per atom and volumes by 1.6% on average. Its competing phases and elements may have used any of our builds. Put on one zero, their energies agreed within 0.13 meV per atom in nine of ten, but about one magnetic run in fifty ended in another state."}, "notes": ["A learned potential took the relaxation's first steps, and DFT finished it. No distortion of lower symmetry was looked for, except any that an order of spins or orbitals brings, so the crystal may be unstable against one.", "The hull is built from a list of measured and predicted phases of these elements, in the same method. Most of those were relaxed by a learned potential and then loosely by DFT, which in a few left the potential's cell as it was.", "In our tests the cohesive energies of 22 transition metals missed by 0.4 eV per atom on average, and a compound carries its elements' errors in proportion.", "The states at the Fermi level are averaged over about 0.1 eV.", "A label such as Ti1 counts that element's sites, in the structure's order.", "The formation energy is relative to ω-Ti (lower in r²SCAN than its usual form) and black As (not its usual form)."], "structure": {"cell": {"a": 6.621, "b": 3.521, "c": 8.202}, "sites": [["Ti", "4c", 0.0488, 0.25, 0.17], ["Ti", "4c", 0.1348, 0.25, 0.5627], ["As", "4c", 0.2455, 0.25, 0.8626]], "relaxed_in": "r²SCAN", "before_relaxation": {"source": "a calculated one from the Open Quantum Materials Database", "space_group": "Pnma", "cell": {"a": 6.637, "b": 3.521, "c": 8.229}, "sites": [["Ti", "4c", 0.0489, 0.25, 0.1704], ["Ti", "4c", 0.1345, 0.25, 0.5632], ["As", "4c", 0.2452, 0.25, 0.8628]]}}, "values": {"formation_energy_eV_per_atom": -0.938, "energy_above_hull_meV_per_atom": 0, "cohesive_energy_eV_per_atom": 5.02, "band_gap_eV": 0.0, "states_at_fermi_level_per_eV_per_atom": 0.78, "unenhanced_sommerfeld_coefficient_mJ_per_K2_per_mol_of_atoms": 1.85, "density_g_per_cm3": 5.93, "volume_Å3_per_atom": 15.93, "magnetic_order": "none", "dimensions_of_bonding": 3, "is_polar": false, "nearest_neighbours_Å": {"Ti–As": 2.53}, "neighbours": {"Ti1": "5 As (2 at 2.64, 2 at 2.73 and 1 at 2.84 Å) and 8 Ti at 2.87 to 3.36 Å", "Ti2": "4 As (2 at 2.53, 1 at 2.57 and 1 at 2.65 Å) and 8 Ti at 2.71 to 3.34 Å", "As": "9 Ti at 2.53 to 2.84 Å"}, "lowest_mixture_of_other_formulas": [{"formula": "Ti12As7", "space_group": "P-6", "share_of_atoms": 0.704, "formation_energy_eV_per_atom": -0.997, "structure_is_from": "our own calculations"}, {"formula": "Ti3As", "space_group": "P4_2/n", "share_of_atoms": 0.296, "formation_energy_eV_per_atom": -0.739, "structure_is_from": "the Materials Project"}], "energy_above_that_mixture_meV_per_atom": -17}, "notes_on_the_results": {"notes": ["Through its 5 As, Ti1 shares edges with 12 Ti, and corners with 16 Ti (Ti–As–Ti 104 to 139°). Through its 4 As, Ti2 shares edges with 8 Ti, and corners with 16 Ti (Ti–As–Ti 88 to 139°).", "Another structure of this formula, one built by analogy with a form of Ti₂Sb, in space group I4/mmm, lies 6 meV per atom above the crystal.", "The relaxed crystal is itself among the listed phases, one from OQMD.", "No lower state came from starting with parallel or opposed spins."]}, "run_times": {"relaxation_and_ground_state": ["The learned potential PET-MAD, first guess at the structure, which DFT may not use (12 atoms): 12 s on 4 vCPUs (AMD EPYC).", "r²SCAN single point, 10 runs (12 atoms): from 10 s (192 k-points, light settings) to 37 s (168 k-points, spin-polarised, light settings) on 4 vCPUs (AMD EPYC), summing to 3.7 min.", "r²SCAN single point, 3 runs (spin-polarised, light settings): from 9 s (12 atoms, 168 k-points) to 34 s (24 atoms, 96 k-points) on 16 vCPUs (AMD EPYC), summing to 63 s.", "r²SCAN relaxation (12 atoms, 192 k-points, 5 steps): 9 s on 16 vCPUs (AMD EPYC).", "r²SCAN single point with band energies (12 atoms, 240 k-points, bands at 226 k-points): 12 s on 16 vCPUs (AMD EPYC).", "Together these used 38 vCPU-minutes."]}}